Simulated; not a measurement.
{"formula": "Mg14ZnNiO16", "space_group": "P4/mmm", "property": "lattice thermal conductivity", "of": {"temperature_K": 300}, "method": {"name": "the phonons' Boltzmann equation with three-phonon, four-phonon and isotope scattering but none by spins, and wave-like tunnelling between branches, on forces from r²SCAN+U", "program": "The DFT code, phono3py 4.13 and FourPhonon 1.3, with our own scripts for the force constants", "known_error": "In our test of r²SCAN near 300 K on 44 crystals that are bonded in three dimensions, it lay typically 13% above single crystals' measured values and 50% above polycrystals', and one in ten was off by a factor of 2. None of those was a metal or a magnet, or held hydrogen."}, "notes": ["Mg and Zn are ordered here on sites with like surroundings, over which a real sample may mix them at random. The conductivity is the ordered model's. Scattering by disorder is left out, so the disordered alloy's may be several times lower, above all where it mixes unlike masses.", "The conductivity is a mean over directions, for the perfect lattice as it is at 0 K, whether or not that survives to this temperature.", "The force constants were fitted to the forces in 22 randomly displaced supercells, with Born charges found by perturbation theory with PBEsol+U, on the crystal as relaxed in that, with a U of 6.2 eV on Ni.", "The strongest bonds set the cubic forces' share, which says little of a loosely held atom.", "The carriers' medians are weighted by the heat that each mode carries, and that of the free path needn't be the product of the other two. These medians follow whichever modes still carry the heat, so more scattering can raise them.", "Branches are counted from the lowest at each wavevector.", "The phonons' mesh has 225 wavevectors, and a listed mode's share of the heat is that of all its equivalent wavevectors together. The modes nearest Γ also stand for the longer waves that the mesh misses, so their shares, and those of the lowest frequencies, depend on the mesh.", "Tunnelling between branches is in the conductivity, and is left out of the shares of the heat and of the medians.", "This cell is nearly made up of copies of a smaller one, whose branches it folds together, so tunnelling's share isn't settled. In our test, on structures that a learned potential relaxed and with its forces, practically pure MgO, Si and AlN in cells of 16 to 64 atoms got 11 to 25% less conductivity than in their own cells, and up to 22% of it counted as tunnelling, against under 1%.", "An element's sites are numbered in the order in which the structure lists them.", "The heat capacity and the diffusivity too are the vibrations' alone.", "Wavevectors q are in the reciprocal axes of the conventional cell.", "The remaining notes are on the crystal's structure and ground state.", "In our tests on oxides of divalent Mn or Ni, the gap in r²SCAN with a U was mostly too narrow, by up to 1.8 eV.", "r²SCAN+U can choose the wrong magnetic order, or give one to a crystal that really has none."], "values": {"conductivity_W_per_m_K": 28, "conductivity_by_axis_W_per_m_K": {"a": 27, "b": 27, "c": 28}, "isotopically_pure_conductivity_W_per_m_K": 29, "conductivity_in_100_nm_grains_W_per_m_K": 12, "conductivity_by_axis_within_one_100_nm_grain_W_per_m_K": {"a": 11, "b": 11, "c": 13}, "frequency_below_which_heat_is_carried_in_100_nm_grains_cm-1": {"50%": 213, "90%": 430}, "percent_of_heat_by_the_lowest_three_branches_in_100_nm_grains": 41, "lattice_thermal_diffusivity_mm2_per_s": 8.3, "isochoric_heat_capacity_MJ_per_m3_K": 3.33, "heat_carriers": {"median_free_path_nm": 220, "median_speed_km_per_s": 5.8, "median_lifetime_ps": 42, "percent_of_heat_capacity_that_carries_half_the_heat": 0.17}, "frequency_below_which_heat_is_carried_cm-1": {"50%": 70, "90%": 330}, "percent_of_heat_by_frequency_cm-1": {"0 to 50": 24, "50 to 100": 34, "100 to 150": 18, "150 to 200": 3, "200 to 250": 3, "250 to 300": 5, "300 to 350": 5, "350 to 400": 3, "400 to 450": 2, "over 450": 3}, "percent_of_heat_by_branch": {"1": 24, "2": 42, "3": 9, "4": 2, "5": 1, "6": 0, "7 to 96": 22}, "modes_that_carry_the_most_heat": [{"branch": 2, "at": "q = (1/5, 0, 0)", "equivalent_wavevectors": 4, "frequency_cm-1": 48, "speed_km_per_s": 5.9, "lifetime_ps": 210, "percent_of_heat": 11.9}, {"branch": 1, "at": "q = (1/5, 0, 0)", "equivalent_wavevectors": 4, "frequency_cm-1": 47, "speed_km_per_s": 5.9, "lifetime_ps": 210, "percent_of_heat": 11.9}, {"branch": 2, "at": "q = (1/5, 0, 1/9)", "equivalent_wavevectors": 8, "frequency_cm-1": 71, "speed_km_per_s": 5.9, "lifetime_ps": 86, "percent_of_heat": 9.1}, {"branch": 2, "at": "q = (0, 0, 1/9)", "equivalent_wavevectors": 2, "frequency_cm-1": 53, "speed_km_per_s": 5.8, "lifetime_ps": 180, "percent_of_heat": 5.8}, {"branch": 1, "at": "q = (0, 0, 1/9)", "equivalent_wavevectors": 2, "frequency_cm-1": 53, "speed_km_per_s": 5.8, "lifetime_ps": 180, "percent_of_heat": 5.8}, {"branch": 2, "at": "q = (1/5, 1/5, 0)", "equivalent_wavevectors": 4, "frequency_cm-1": 67, "speed_km_per_s": 5.9, "lifetime_ps": 100, "percent_of_heat": 5.3}, {"branch": 3, "at": "q = (1/5, 0, 1/9)", "equivalent_wavevectors": 8, "frequency_cm-1": 108, "speed_km_per_s": 8.5, "lifetime_ps": 11, "percent_of_heat": 2.5}, {"branch": 2, "at": "q = (2/5, 1/5, 0)", "equivalent_wavevectors": 8, "frequency_cm-1": 104, "speed_km_per_s": 5.3, "lifetime_ps": 33, "percent_of_heat": 2.1}], "heat_capacity_weighted_anharmonic_linewidth_percent_of_frequency": 0.91, "cubic_forces_at_classical_thermal_displacements_percent_of_harmonic": 13, "four_phonon_percent_of_heat_carrying_phonons_scattering": 5, "tunnelling_percent_of_conductivity": null}, "structure": {"cell": {"a": 8.413, "c": 4.208}, "sites": [["Mg", "2e", 0, 0.5, 0.5], ["Mg", "4k", 0.2505, 0.2505, 0.5], ["Mg", "4l", 0.2501, 0, 0], ["Mg", "4n", 0.251, 0.5, 0], ["Zn", "1b", 0, 0, 0.5], ["Ni", "1d", 0.5, 0.5, 0.5], ["O", "1a", 0, 0, 0], ["O", "1c", 0.5, 0.5, 0], ["O", "2f", 0, 0.5, 0], ["O", "4j", 0.25, 0.25, 0], ["O", "4m", 0.2532, 0, 0.5], ["O", "4o", 0.2492, 0.5, 0.5]], "relaxed_in": "r²SCAN+U (U = 2.4 eV on Ni)", "starting_structure": "a calculated one from the Materials Project"}, "ground_state": {"method": "r²SCAN+U", "program": "dft", "energy_above_hull_meV_per_atom": 7, "magnetic_order": "antiferromagnetic"}, "notes_on_the_results": {"notes": ["The forces are those of the antiferromagnetic state that was calculated, at 0 K. Its spins then have less symmetry than the crystal, so the fit averages the force constants over their domains, and misses the harmonic forces by 0.6%. Heat that the spins carry is left out, and so is their scattering of phonons. That scattering would lower the lattice's part, above all where the spins are disordered. In our test at 300 K, MnF₂, MnO and MnTe, and NiO and Fe₂O₃ with a U, came out at 0.7 to 1.4 times their measured conductivities, but Cr₂O₃ at 3.4 times.", "The conductivity would be 6% higher without four-phonon scattering, and unchanged in the relaxation-time approximation.", "Our own correction for the longest sound waves, which phono3py's mesh samples poorly, gives 21% of the conductivity.", "The grains' walls are taken to scatter every phonon. The conductivity in grains includes 1.6 W/(m K) of tunnelling, which was calculated again with the walls' scattering added to the modes' widths. The values by axis within one grain include tunnelling.", "Tunnelling isn't calculated again for the mean values without four-phonon scattering and with one isotope of each element, but is held at 1.6 W/(m K).", "By the fitted force constants, the lowest optical mode at Γ is 157 cm⁻¹, moving the atoms mostly along c, with 64% of its kinetic energy on Zn and 18% on Ni; and the lowest mode of the waves that double the cell, at X, is 110 cm⁻¹, moving the atoms mostly perpendicular to c, with 39% of its kinetic energy on Mg (17% on Mg3 and 12% on Mg2), 34% on Zn and 26% on O (11% on O5). A mode can be low because its atoms are heavy, so these shares needn't show which atom is held most loosely.", "A separate calculation of its harmonic spectrum, by frozen waves, found no imaginary mode at its own wavevectors."]}, "run_times": {"this_property": ["Drawing of randomly displaced supercells: 5 s on 4 vCPUs (AMD EPYC).", "r²SCAN+U single point, 26 runs (spin-polarised): from 24 s (256 atoms, 1 k-point) to 3.7 min (320 atoms, 4 k-points) on 16 vCPUs, summing to 39 min.", "PBEsol+U single point (64 atoms, 16 k-points, spin-polarised): 27 s on 4 vCPUs (Intel Xeon).", "PBEsol+U single point (64 atoms, 90 k-points, spin-polarised): 38 s on 16 vCPUs (Intel Xeon).", "PBEsol+U relaxation (64 atoms, 16 k-points, spin-polarised, 5 steps): 19 s on 16 vCPUs (Intel Xeon).", "PBEsol+U single point with band energies, 3 runs (64 atoms, 90 k-points, spin-polarised): from 34 s (bands at 9 k-points) to 81 s (bands at 51 k-points) on 16 vCPUs (Intel Xeon), summing to 2.9 min.", "PBEsol+U DFPT permittivity and Born charges with their ground state (64 atoms, 16 k-points, further k-points of its own for the field's response, spin-polarised): 63 s on 16 vCPUs (Intel Xeon).", "phono3py and FourPhonon, phonon Boltzmann transport with three-phonon scattering and randomly sampled four-phonon processes, after a fit of force constants to given forces (32 atoms, 225 three-phonon q-points): 5.7 min on 16 vCPUs (AMD EPYC).", "Together these used 13 vCPU-hours."]}}